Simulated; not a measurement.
{"formula": "TiNi3", "space_group": "P6_3/mmc", "property": "relaxed structure and ground state", "method": {"name": "HSEsol", "program": "dft", "in_general": "The crystal is relaxed with density functional theory in a plane-wave PAW code, using HSEsol, a hybrid of PBEsol with a quarter of exact exchange at short range, with spin. DFT starts from a learned potential's guess (PET-MAD or PET-OMat) where that lies near the starting structure, and from the starting structure too where the guess goes far. A few collinear magnetic orders are tried wherever a moment survives, and the relaxation keeps the starting symmetry unless such an order lowers it. All this is at 0 K, for perfectly ordered crystals, without zero-point energy, spin–orbit coupling, a Hubbard U or long-range dispersion forces. Here r²SCAN relaxes each crystal first and searches its magnetic orders. HSEsol then relaxes it again on a coarser k-mesh, and its energy is corrected to the usual mesh by the change that r²SCAN shows between the two. In HSE06, where we tested it, that leaves an error of about 2 meV per atom in an insulator, and up to 20 in a metal. Where both functionals give a crystal no moments and a gap of over 0.15 eV, and r²SCAN shows that the coarser mesh displaces its structure, that is corrected in the same way.", "caveats": ["Elemental Ni's magnetic order and energy are in doubt, since its d orbitals have several states. In our tests in HSE06, a ferromagnet of lower symmetry lay 0.05 eV per atom below the cubic one that was compared.", "HSEsol keeps HSE06's screening length, which HSE06's authors chose partly by its agreement with 13 solids' measured band gaps."]}, "notes": ["HSEsol began from r²SCAN's result, and ran on a coarser k-mesh. Its energy is corrected to the usual mesh by the change that r²SCAN shows between the two, which in a metal leaves it uncertain by 5 to 20 meV per atom.", "Elemental Ni's magnetic order and energy are in doubt, since its d orbitals have several states. In our tests in HSE06, a ferromagnet of lower symmetry lay 0.05 eV per atom below the cubic one that was compared."], "values": {"volume_Å3_per_atom": 10.99, "density_g_per_cm3": 8.46, "formation_energy_eV_per_atom": -0.468, "band_gap_eV": 0.0, "magnetic_order": "none"}, "structure": {"cell": {"a": 4.988, "c": 8.163}, "sites": [["Ti", "2a", 0, 0, 0], ["Ti", "2c", "1/3", "2/3", 0.25], ["Ni", "6g", 0.5, 0, 0], ["Ni", "6h", 0.8285, 0.657, 0.25]], "relaxed_in": "HSEsol", "starting_structure": "a measured one from the Crystallography Open Database", "before_relaxation": {"space_group": "P6_3/mmc", "cell": {"a": 5.096, "c": 8.304}, "sites": [["Ti", "2a", 0, 0, 0], ["Ti", "2c", "1/3", "2/3", 0.25], ["Ni", "6g", 0.5, 0, 0], ["Ni", "6h", 0.8334, 0.6668, 0.25]]}}, "measured": ["Measured at an unlisted temperature: a = 5.096 Å and c = 8.304 Å (Zeitschrift für Kristallographie 101, 78, 1939; COD 1010452). Cells that old were often given in kX units, and so may be 0.2% too short. The relaxed volume is 5.8% smaller. In the measured cell, the relaxed fractional coordinates put every atom within 0.05 Å of its measured place."], "notes_on_the_results": {"notes": ["Relaxed TiNi₃: space group P6_3/mmc, 16 atoms in the primitive cell, 10.99 Å³ per atom, 8.46 g/cm³", "Neighbours: Ti1 has 12 Ni (6 at 2.49 and 6 at 2.52 Å) [cuboctahedron]. Ti2 has 12 Ni (6 at 2.49 and 6 at 2.50 Å) [anticuboctahedron]. Ni1 has 8 Ni at 2.49 Å and 4 Ti (2 at 2.49 and 2 at 2.50 Å) [cuboctahedron]. Ni2 has 8 Ni (2 at 2.42, 4 at 2.49 and 2 at 2.57 Å) and 4 Ti (2 at 2.49 and 2 at 2.52 Å) [anticuboctahedron]. The shortest Ti–Ti distance is 3.53 Å.", "Formation energy: −0.468 eV per atom, from ω-Ti (space group P6/mmm, ferrimagnetic in the lowest state that our search found in HSEsol, unlike the real metal; HSEsol puts this form 27 meV per atom lower than hcp Ti) and ferromagnetic fcc Ni (space group Fm-3m).", "Magnetism: no moments. No lower state with moments came from a search in r²SCAN, or from a start with high spins in HSEsol.", "r²SCAN had relaxed the crystal to 11.38 Å³ per atom.", "Band gap (HSEsol): none, so it is a metal."]}, "run_times": {"this_calculation": ["r²SCAN single point, 7 runs (16 atoms): from 9 s (245 k-points, light settings) to 36 s (600 k-points) on 4 vCPUs, summing to 2.1 min.", "r²SCAN relaxation (16 atoms, 320 k-points, 5 steps): 9 s on 16 vCPUs (Intel Xeon).", "HSEsol single point (16 atoms, 75 k-points): 97 s on 16 vCPUs (Intel Xeon).", "HSEsol single point, 2 runs (16 atoms, 75 k-points, spin-polarised): 75 to 78 s each on 32 vCPUs (AMD EPYC).", "HSEsol relaxation (16 atoms, 75 k-points, 5 steps): 2.9 min on 16 vCPUs (AMD EPYC).", "Together these used 2.7 vCPU-hours."]}}